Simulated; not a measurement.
{"formula": "C18H30O24Zn3", "space_group": "C2", "property": "band gap", "method": {"name": "HSE06, without phonons or spin–orbit coupling, but for the values that name the coupling", "program": "dft", "known_error": "In our tests on crystals other than halides to which it gave 4 to 6 eV, HSE06 missed 14 measured band gaps by 0.4 eV on average, nearly always too narrow, and 28 edges of absorption by as much, either way."}, "notes": ["HSE06's band edges were sought on its k-mesh, at points where the ground state's bands lie at or near their edges, and where its own levels pointed to a narrower gap. So a place that symmetry doesn't fix is usually taken from those bands, and is only rough.", "Coordinates of k are in the reciprocal axes of the conventional cell."], "structure": {"cell": {"a": 17.164, "b": 12.983, "c": 6.333, "beta": 111.43}, "sites": [["Zn", "2a", 0, 0.0062, 0], ["Zn", "4c", 0.2415, 0.2102, 0.7621], ["H", "2a", 0, 0.6061, 0], ["H", "2b", 0, 0.3364, 0.5], ["H", "4c", 0.0625, 0.9334, 0.6847], ["H", "4c", 0.0746, 0.8742, 0.3392], ["H", "4c", 0.0965, 0.046, 0.7221], ["H", "4c", 0.1175, 0.8703, 0.1533], ["H", "4c", 0.1233, 0.1233, 0.4137], ["H", "4c", 0.1299, 0.3194, 0.202], ["H", "4c", 0.1315, 0.6215, 0.698], ["H", "4c", 0.1436, 0.8016, 0.8679], ["H", "4c", 0.177, 0.7697, 0.5302], ["H", "4c", 0.1971, 0.0463, 0.5609], ["H", "4c", 0.2134, 0.88, 1.0397], ["H", "4c", 0.245, 0.0798, 0.0938], ["H", "4c", 0.2232, 0.1877, 0.1752], ["H", "4c", 0.2474, 0.3461, 0.4223], ["C", "2a", 0, 0.1956, 0], ["C", "2a", 0, 0.309, 0], ["C", "2a", 0, 0.5227, 0], ["C", "2b", 0, 0.4197, 0.5], ["C", "2b", 0, 0.634, 0.5], ["C", "2b", 0, 0.7484, 0.5], ["C", "4c", 0.0735, 0.3623, 0.1138], ["C", "4c", 0.0743, 0.4727, 0.6093], ["C", "4c", 0.0741, 0.5799, 0.6098], ["C", "4c", 0.0744, 0.4694, 0.1114], ["C", "4c", 0.1527, 0.4126, 0.7247], ["C", "4c", 0.1556, 0.5246, 0.2278], ["O", "4c", 0.0656, 0.995, 0.7749], ["O", "4c", 0.0603, 0.1462, 0.1413], ["O", "4c", 0.0695, 0.7965, 0.5692], ["O", "4c", 0.0857, 0.9137, 0.2225], ["O", "4c", 0.1497, 0.3175, 0.6816], ["O", "4c", 0.1565, 0.6202, 0.1902], ["O", "4c", 0.1579, 0.1019, 0.5684], ["O", "4c", 0.1751, 0.8183, 0.0262], ["O", "4c", 0.2164, 0.459, 0.8595], ["O", "4c", 0.2178, 0.4736, 0.3552], ["O", "4c", 0.2206, 0.1482, 0.0425], ["O", "4c", 0.2353, 0.7732, 0.5444]], "relaxed_in": "r²SCAN+rVV10", "starting_structure": "a measured one from the Crystallography Open Database"}, "values": {"band_gap_eV": 4.4, "gap_type": "indirect", "valence_top_at": "Γ", "conduction_bottom_at": "zone-boundary point k = (0, 0, 0.5)", "least_direct_gap_eV": 4.46, "least_direct_gap_at": "near k = (0.2, 0.17, 0.13)", "band_gap_with_spin_orbit_eV": 4.4}, "ground_state": {"method": "r²SCAN+rVV10", "program": "dft", "energy_above_hull_meV_per_atom": 89, "band_gap_eV": 3.63, "magnetic_order": "none"}, "notes_on_the_results": {"notes": ["Spin–orbit coupling doesn't change the gap in r²SCAN on this structure, and so is taken not to change HSE06's."]}, "run_times": {"this_property": ["HSE06 single point with band energies (75 atoms, 12 k-points, bands at 5 k-points): 72 s on 32 vCPUs (Intel Xeon).", "r²SCAN single point, 2 runs (75 atoms): 14 s (18 k-points) and 34 s (72 k-points) on 16 vCPUs (AMD EPYC).", "r²SCAN single point with band energies, 2 runs (75 atoms, 18 k-points): 40 s (bands at 41 k-points) and 50 s (bands at 46 k-points) on 16 vCPUs (AMD EPYC).", "r²SCAN+SOC single point with band energies (75 atoms, 18 k-points, with a search for the band edges over many further k-points): 3.3 min on 16 vCPUs (AMD EPYC).", "Together these used 2.1 vCPU-hours.", "Of these, the runs added for a study of the band edges with spin–orbit coupling (methods run: r²SCAN, r²SCAN+SOC) used 90 vCPU-minutes.", "A calculation may also rest on runs that weren't added for it."]}}